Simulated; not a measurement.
{"formula": "Pb2OsF8", "space_group": "P-1", "property": "band gap", "method": {"name": "HSE06, without phonons or spin–orbit coupling", "program": "dft", "known_error": "In our one test on a magnet of a 4d or 5d metal HSE06's gap was about 2 eV wider than the measured one, and in 44 magnetic insulators of 3d metals it missed by 0.7 eV on average."}, "notes": ["Whether the gap is direct is judged in the zone of the magnetic cell, which is twice as large as the crystal's primitive cell and folds its bands.", "HSE06 with spin–orbit coupling isn't set up here for magnets.", "Spin–orbit coupling, which is left out, may change this gap.", "The remaining notes are on the crystal's structure and ground state.", "The magnetic orders were compared without spin–orbit coupling, which is strong on Os, and can change which is lowest.", "r²SCAN+rVV10 can choose the wrong magnetic order, or give one to a crystal that really has none."], "caution": "The crystal's structure or ground state is in some doubt; see the notes after the results.", "values": {"band_gap_eV": 2.42, "gap_type": "indirect, but nearly direct", "least_direct_gap_eV": 2.43, "band_gap_with_spin_orbit_eV": null}, "structure": {"cell": {"a": 4.674, "b": 6.613, "c": 7.175, "alpha": 64.69, "beta": 75, "gamma": 50.38}, "sites": [["Pb", "2i", 0.0054, 0.6671, 0.657], ["Os", "1a", 0, 0, 0], ["F", "2i", 0.2418, -0.0073, 0.7301], ["F", "2i", -0.1221, 0.3619, 0.9623], ["F", "2i", 0.3616, 0.3936, 0.4551], ["F", "2i", 0.4424, 0.8132, 0.1416]], "relaxed_in": "r²SCAN+rVV10", "starting_structure": "a calculated one from the Alexandria database"}, "ground_state": {"method": "r²SCAN+rVV10", "program": "dft", "energy_above_hull_meV_per_atom": 36, "band_gap_eV": 0.86, "band_gap_with_spin_orbit_eV": 0.81, "magnetic_order": "antiferromagnetic", "kind_of_order_is_decided_in_this_method": false}, "notes_on_the_results": {"notes": ["The remaining notes are on the crystal's structure and ground state.", "The crystal's relaxation moved far from the starting structure.", "The magnetic order is undecided, since the lowest states are too close to rank with confidence.", "The gap depends on the order: in r²SCAN+rVV10 and on the same k-points, another state, with a net moment of 2.0 μB per formula unit, has a gap that is 0.11 eV narrower."]}, "run_times": {"this_property": ["HSE06 single point with band energies (22 atoms, 24 k-points, bands at 5 k-points, spin-polarised): 76 s on 16 vCPUs (Intel Xeon)."]}}